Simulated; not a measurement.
{"material": "P4/mmm CoPt(100) on P6₄22 TaSi₂(10-10)", "family": "joints between two conductors", "design": {"substrate": "TaSi2", "film": "CoPt", "fit": 1}, "method": "One abrupt interface between two stoichiometric slabs in vacuum, at 0 K, with the film strained to the substrate. Indices are on the axes of each space group's standard setting. Each crystal was relaxed beforehand in r²SCAN+rVV10 in VASP. The learned potential PET-MAD ranked its faces and endings, and with D3 chose the arrangement, and but for magnetic metals and some other magnets set the film's thinning and inner displacements and each slab's far face, which DFT holds as they are. r²SCAN+rVV10 in our DFT code (PAW, 480 eV, dipole correction) relaxed up to 6 Å on each side of the interface, and the same atoms of each slab alone, for up to three pairs of endings. The values are those of the pair with the highest work of separation less the cost of its two cuts, which is the potential's less what the bare slabs gain in DFT.", "check_against_measurements": {"summary": "The works were compared with published values for 30 pairs. The 6 pairs of solid elements, whose values rest on estimated surface energies, were 0.27 J/m² off (root mean square), but the 24 of a metal on a carbide, nitride or boride, mostly measured as liquid drops and then raised by 28% (the median by which the solid metals' calculated surface energies exceed their liquids' measured surface tensions), were 1.3 J/m² too high on average, and their differences hardly beat predicting none (1.15 against 1.26 J/m²). The work functions of 41 faces, nearly all of elements, were 0.31 eV off, and 0.11 eV too low on average. Works between other compounds, and the distance, are unchecked. About a fifth of the library was added after this comparison: most of its magnets, ordered alloys and semimetals, every crystal of over 24 atoms, and those with Pr, Nd or a noble gas.", "properties": {"work of separation": {"bar": "missed, with an error in a change of 1.18 J/m², against a bar of 0.45 and 1.44 for predicting no change", "least_change_taken_as_resolved": "1.45 J/m²"}, "contact potential": {"bar": "missed, with an error in a change of 0.41 eV, against a bar of 0.30 and 0.82 for predicting no change", "least_change_taken_as_resolved": "0.45 eV"}}}, "warnings": ["Nothing tests how far the two crystals would react in time, or whether this interface could be grown. Other faces, endings or oxygen contents can give very different values."], "substrate": {"formula": "TaSi2", "space_group": "P6_422", "lattice_lengths_A": [4.767, 4.767, 6.553], "face": "(10-10)", "cells_in_the_ending": 1, "outer_planes_before_relaxing": "Ta, Si₂ at 0.7 Å, Si at 1.3 Å, Ta₂ at 2.1 Å", "on_the_relaxed_bare_face": "each element's outermost atom lies at a depth of 0.0 Å for Ta and 0.3 Å for Si", "bare_work_function_eV": 3.84}, "film": {"formula": "CoPt", "space_group": "P4/mmm", "lattice_lengths_A": [2.672, 2.672, 3.711], "face": "(100)", "cells_in_the_ending": 1, "outer_planes_before_relaxing": "Pt, Co at 1.3 Å, Pt at 2.7 Å", "on_the_relaxed_bare_face": "each element's outermost atom lies at a depth of 0.0 Å for Pt and 1.3 Å for Co", "note": "The lattice lengths are the unstrained crystal's, and the bare levels the strained film's.", "bare_work_function_eV": 4.74}, "fit": "3 cells of CoPt(100) on 1 of TaSi₂(10-10), with [011] along [1-210], in 31.2 Å² and 57 atoms; the film is strained by +4.5% and +0.5% in the plane and −2.7% along its normal", "values": {"work_of_separation_J_per_m2": 5.06, "shortest_distance_across_A": 2.45, "contact_potential_eV": 0.91}, "standard_errors": {"work_of_separation_J_per_m2": 0.45, "contact_potential_eV": 0.39, "shortest_distance_across_A": 0.12}, "definitions": {"work_of_separation_J_per_m2": "The energy to part the interface into two relaxed slabs, with the film still strained.", "shortest_distance_across_A": "The shortest distance between an atom of the substrate and one of the film.", "contact_potential_eV": "The film's work function less the substrate's, on the bare faces that join.", "standard_errors": "Rough allowances for tied endings, a field in a slab, charge in r²SCAN's bands or a semimetal's gap on the k-mesh. They aren't statistical, and leave out the method's own error."}, "search": ["the learned potential PET-MAD, with D3's dispersion, relaxed 64 placings of 4 pairs of endings, and has a work of separation of 5.75 J/m² for this one", "TaSi₂ ends, before relaxing and in one cell of its face, in Ta, Si₂ at 0.7 Å, Si at 1.3 Å, Ta₂ at 2.1 Å", "CoPt ends, before relaxing and in one cell of its face, in Pt, Co at 1.3 Å, Pt at 2.7 Å", "CoPt's (100) is (110) on the fcc-like axes that are often used for it", "the potential has no spin, and was given Ni in place of Co", "in the search, ferromagnetic CoPt kept its bulk's structure throughout"], "other_endings": ["in the same DFT with CoPt ending in Co, Pt at 1.3 Å, Co at 2.7 Å, which ranks 0.34 J/m² behind: contact potential +0.76 eV and work of separation 4.27 J/m², with a bare work function of 4.60 eV for CoPt and Co–Si nearest across (its joined cell's furthest atom, of Ta, moved 0.32 Å)", "in the same DFT with TaSi₂ ending in Si₂, Si at 0.7 Å, Ta₂ at 1.4 Å, Si at 2.2 Å and CoPt ending in Co, Pt at 1.3 Å, Co at 2.7 Å, which ranks 0.44 J/m² behind: contact potential +0.12 eV and work of separation 4.16 J/m², with a bare work function of 4.48 eV for TaSi₂, a bare work function of 4.60 eV for CoPt and Co–Si nearest across (its joined cell's furthest atom, of Si, moved 0.37 Å)", "another pair of endings ties with the first, in this ranking or in the potential's alone, so its values could have come first"], "bonding": "shortest distance across 2.45 Å (Pt–Si, the film's atom first); contacts within 1.17 times their covalent radii and 0.7 Å of both atoms' shortest: Pt–Si 22.4 per nm² at 2.45–2.76 Å, Co–Ta 3.2 per nm² at 2.66 Å, Pt–Ta 19.2 per nm² at 2.67–3.05 Å", "structure": {"cell_A": [[4.767, 0.0, 0.0], [0.0, 6.553, 0.0], [0.0, 0.0, 38.4]], "symbols": "Si Si Si Ta Ta Si Si Si Ta Si Si Si Ta Ta Si Si Si Ta Si Si Si Ta Ta Si Si Si Ta Co Pt Co Pt Co Pt Co Pt Co Pt Co Pt Co Pt Co Pt Co Pt Co Pt Co Pt Co Pt Co Pt Co Pt Co Pt", "substrate_atoms": 27, "positions_from_the_learned_potential_A": [[3.4, 6.34, 7.17], [1.37, 2.4, 7.17], [4.77, 4.37, 7.6], [1.13, 0.01, 8.32], [3.64, 2.18, 8.33], [2.38, 4.37, 8.95], [1.27, 2.17, 9.75], [3.5, 0.02, 9.75], [4.76, 4.37, 10.37], [1.24, 6.53, 11.03], [3.53, 2.2, 11.03], [2.38, 4.37, 11.64], [3.58, 0.0, 12.41], [1.19, 2.18, 12.41], [4.77, 4.37, 13.14], [3.64, 2.18, 13.81], [1.13, 0.01, 13.82], [2.38, 4.37, 14.41], [3.6, 6.55, 15.11], [1.15, 2.19, 15.14], [0.01, 4.36, 15.69], [1.15, 0.03, 16.54], [3.59, 2.15, 16.5], [2.41, 4.44, 17.1], [1.59, 1.87, 18.52], [3.53, 6.53, 17.99], [4.75, 4.2, 18.31], [1.56, 1.97, 31.23], [3.94, 1.97, 29.93], [1.56, 1.97, 28.63], [3.94, 1.97, 27.33], [1.56, 1.97, 26.03], [3.94, 1.97, 24.73], [1.56, 1.97, 23.43], [3.94, 1.97, 22.14], [1.56, 1.97, 20.84], [3.94, 1.97, 19.54], [3.15, 6.33, 31.23], [0.77, 6.33, 29.93], [3.15, 6.33, 28.63], [0.77, 6.33, 27.33], [3.15, 6.33, 26.03], [0.77, 6.33, 24.73], [3.15, 6.33, 23.43], [0.77, 6.33, 22.14], [3.15, 6.33, 20.84], [0.77, 6.33, 19.54], [4.74, 4.15, 31.23], [2.35, 4.15, 29.93], [4.74, 4.15, 28.63], [2.35, 4.15, 27.33], [4.74, 4.15, 26.03], [2.35, 4.15, 24.73], [4.74, 4.15, 23.43], [2.35, 4.15, 22.14], [4.74, 4.15, 20.84], [2.35, 4.15, 19.54]], "relaxed_positions_A": [[3.4, 6.34, 7.17], [1.37, 2.4, 7.17], [4.77, 4.37, 7.6], [1.13, 0.01, 8.32], [3.64, 2.18, 8.33], [2.38, 4.37, 8.95], [1.27, 2.17, 9.75], [3.5, 0.02, 9.75], [4.76, 4.37, 10.37], [1.24, 6.53, 11.03], [3.53, 2.2, 11.03], [2.38, 4.37, 11.64], [3.58, 0.0, 12.41], [1.19, 2.18, 12.41], [4.78, 4.37, 13.15], [3.65, 2.18, 13.82], [1.15, 0.02, 13.83], [2.4, 4.37, 14.45], [3.64, 6.56, 15.13], [1.16, 2.19, 15.16], [0.02, 4.37, 15.75], [1.21, 0.01, 16.53], [3.61, 2.19, 16.53], [2.37, 4.41, 17.23], [1.33, 2.0, 18.3], [3.62, 6.54, 17.9], [4.69, 4.22, 18.42], [1.56, 1.93, 31.42], [3.94, 1.93, 30.12], [1.56, 1.93, 28.82], [3.94, 1.93, 27.52], [1.56, 1.93, 26.22], [3.94, 1.93, 24.92], [1.56, 1.92, 23.62], [3.89, 1.92, 22.24], [1.44, 2.06, 21.09], [3.61, 1.86, 19.47], [3.15, 6.3, 31.42], [0.76, 6.3, 30.12], [3.15, 6.3, 28.82], [0.76, 6.3, 27.52], [3.15, 6.3, 26.22], [0.76, 6.3, 24.92], [3.14, 6.32, 23.63], [0.77, 6.32, 22.26], [3.18, 6.25, 21.04], [0.85, 6.5, 19.56], [4.74, 4.12, 31.42], [2.35, 4.12, 30.12], [4.74, 4.12, 28.82], [2.35, 4.12, 27.52], [4.74, 4.12, 26.22], [2.35, 4.12, 24.92], [4.74, 4.12, 23.65], [2.35, 4.13, 22.33], [4.7, 4.16, 21.08], [2.27, 4.19, 19.71]], "largest_force_eV_per_A": 0.045}, "run_times": ["structure search with the learned potential PET-MAD and D3 (57 atoms): 139 s on 16 vCPUs (Intel Xeon).", "r²SCAN+rVV10 relaxation of a slab in our DFT code, 7 runs (27 to 57 atoms): 48 to 1,710 s each on 16 vCPUs (AMD EPYC, Intel Xeon).", "r²SCAN+rVV10 single point of a slab in our DFT code, 7 runs (27 to 57 atoms): 20 to 609 s each on 16 vCPUs (AMD EPYC)."]}